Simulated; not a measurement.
{"material": "amorphous Zr₇₀Si₃₀ oxide", "nominal_atomic_percent": {"O": 66.67, "Si": 10.0, "Zr": 23.33}, "how_its_cells_were_made": "The learned potential PET-MAD-S 1.6 cooled 6 melts of about 100 atoms (starting temperature 3900 to 4300 K) at 85 to 94 K/ps, with its pressure corrected to DFT's, to 45% of their starting temperature, and then to 300 K in a few ps. VASP, in r²SCAN+rVV10 without spin, then relaxed each glass's atoms and volume at 0 K. Springs kept the hot anions from pairing. So fast a quench leaves more disorder than a real glass has, and the composition may really crystallise or unmix.", "cell": "Number 2 of 6. One cell's values scatter about the glass's.", "atoms_in_the_cell": {"O": 66, "Si": 10, "Zr": 23}, "structure": {"method": "A learned potential's quench, last relaxed in r²SCAN+rVV10 by our DFT code.", "cubic_cell_side_angstrom": 10.772, "positions_angstrom": {"O": [[7.63, 5.55, 7.64], [10.13, 10.46, 4.78], [3.28, 1.2, 8.7], [3.66, 6.56, 0.25], [4.06, 6.07, 4.02], [10.29, 5.53, 0.9], [1.48, 9.48, 3.89], [6.41, 1.95, 1.73], [10.67, 2.91, 6.23], [4.31, 8.96, 4.77], [4.68, 8.57, 9.91], [1.24, 10.43, 6.7], [5.09, 4.36, 1.02], [6.51, 10.75, 9.25], [2.33, 8.13, 6.5], [9.48, 8.9, 1.05], [6.0, 3.84, 3.45], [2.24, 2.44, 6.75], [6.48, 2.84, 9.3], [9.14, 0.63, 2.11], [8.89, 3.29, 2.23], [7.78, 8.88, 8.0], [4.97, 2.17, 6.85], [8.86, 10.46, 9.88], [7.62, 9.16, 3.16], [9.99, 7.62, 3.2], [7.2, 8.41, 10.59], [5.96, 7.03, 1.79], [9.86, 6.05, 6.17], [9.62, 2.84, 8.52], [1.87, 5.88, 2.39], [10.61, 8.58, 7.72], [10.13, 5.27, 8.57], [1.71, 5.03, 4.9], [3.37, 10.52, 10.72], [4.86, 1.48, 4.01], [1.96, 0.96, 4.62], [8.0, 2.04, 4.24], [5.45, 4.55, 5.88], [3.35, 2.75, 0.32], [3.57, 8.74, 2.25], [8.13, 5.82, 2.61], [8.77, 2.46, 10.74], [3.05, 3.67, 3.33], [6.94, 0.1, 5.21], [0.59, 0.34, 9.42], [3.84, 3.82, 8.36], [2.97, 1.09, 2.08], [7.51, 2.97, 6.87], [1.63, 4.98, 10.63], [9.5, 7.54, 9.78], [6.5, 6.77, 4.58], [8.57, 8.1, 5.81], [0.3, 2.27, 0.97], [9.2, 0.64, 7.42], [1.24, 2.8, 9.31], [1.1, 7.57, 0.51], [4.39, 9.52, 7.28], [5.28, 5.53, 9.27], [7.48, 5.64, 0.13], [4.66, 6.94, 6.43], [5.4, 10.26, 2.59], [1.95, 8.93, 9.06], [10.68, 2.64, 3.74], [8.81, 4.41, 4.73], [0.96, 10.08, 1.07]], "Si": [[1.08, 6.03, 0.98], [7.6, 9.51, 9.49], [3.58, 2.39, 7.64], [0.98, 10.51, 5.05], [1.39, 8.94, 7.54], [9.15, 3.1, 3.85], [9.53, 2.01, 1.34], [3.94, 8.38, 6.24], [2.7, 5.25, 3.64], [5.21, 6.01, 5.2]], "Zr": [[7.11, 0.41, 3.07], [2.95, 8.54, 0.4], [6.13, 2.61, 5.14], [5.72, 8.31, 3.2], [3.46, 10.51, 3.4], [5.7, 6.94, 10.6], [8.0, 1.64, 8.97], [9.08, 7.11, 7.79], [0.44, 1.6, 7.84], [10.66, 9.25, 10.14], [4.51, 10.36, 9.03], [8.74, 7.0, 1.01], [9.23, 4.21, 6.9], [7.0, 4.32, 1.73], [8.77, 6.61, 4.46], [3.66, 4.58, 10.3], [10.39, 9.54, 2.66], [10.56, 3.99, 10.03], [1.48, 3.02, 4.9], [8.44, 10.06, 6.15], [6.04, 4.21, 7.93], [4.49, 2.59, 2.15], [1.96, 1.24, 0.09]]}}, "density": {"method": "The volume that VASP's r²SCAN+rVV10 gave after the learned potential's quench.", "known_error": "It was 4% from the measured density (root mean square) in 45 oxide glasses and dense films.", "g_per_cm3": 4.56}, "thermal_conductivity": {"method": "Calculated by the harmonic theory of Allen and Feldman, in r²SCAN+rVV10 without spin, by our plane-wave PAW DFT code. That relaxed the cell's atoms again at its volume, to 0.003 eV/Å, and found its force constants by perturbation theory, at 500 eV and Γ. They were interpolated to 4×4×4 wavevectors, with the long-ranged forces of the Born charges. A mode's diffusivity sums its couplings to the others by the heat flux, and we gave that sum's delta function a Gaussian's standard deviation of 1.2 meV, which is four spacings of the lower half of the modes. The modes have Bose–Einstein statistics, and the structure is frozen at every temperature. Anharmonicity, the long free paths of sound waves, any electrons' heat and a film's interfaces are left out.", "known_error": "It usually reads low, and it failed its check on films. For about 55 bulk oxide glasses at room temperature, it gave a median 0.8 of the measured value, and 0.65 to 1.1 for eight in ten. About a quarter of those were measured as diffusivities, which we multiplied by our own heat capacities. For 19 oxide and nitride films the median was 0.8 too, but that range was 0.5 to 1.6, and it predicted the changes between one laboratory's films no better than assuming none. In–Zn and In–Ga–Zn oxides read 0.45 to 0.75, and no oxide of Hf or Zr could be checked. Other temperatures are nearly unchecked, and the cold values can be much lower still, as Si₃N₄'s was at 100 K.", "at_300_k_w_per_m_k": 0.92, "along_x_y_and_z_at_300_k_w_per_m_k": [0.885, 0.981, 0.893], "by_temperature_w_per_m_k": {"100 K": 0.445, "150 K": 0.629, "200 K": 0.76, "250 K": 0.853, "300 K": 0.92, "400 K": 1.0, "500 K": 1.05, "600 K": 1.08}}, "dielectric_response": {"method": "Perturbation theory in r²SCAN+rVV10 by our DFT code, on a shifted 2×2×2 mesh, with the ions' part from the harmonic modes at Γ. One soft mode can dominate that part in a cell.", "known_error": "These weren't themselves checked against measurements. In 356 oxide cells both constants were a median 2% above those of a method in VASP, whose static constant erred by about 25% against measured oxides. That one was 1.6 to 1.8 times too high for five of nine films with much La or Zr, and only 0.4 to 0.6 of the four highest measured constants, those of Nb₂O₅, SrTa₂O₆, LaLuO₃ and a bismuth borate.", "electronic_dielectric_constant": 3.93, "static_dielectric_constant": 17.1, "mean_born_charges_e": {"O": -2.28, "Si": 3.54, "Zr": 5.0}}, "run_times": ["r²SCAN+rVV10 relaxation, perturbation theory with a field and Allen–Feldman sums in our DFT code (99 atoms): 441 s on 16 vCPUs (AMD EPYC)."]}